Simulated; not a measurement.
{"formula": "Cu2P7", "space_group": "C2/m", "property": "refractive index and optical absorption", "method": {"name": "r²SCAN by independent particles, moved to HSE06's gap, without excitons, local fields, phonons or spin–orbit coupling", "program": "dft", "known_error": "In our tests on 54 crystals with direct gaps over 1.2 eV, it missed the refractive index measured below the gap by 3% on average, while Abbe numbers were about a quarter too high, and absorption near the edge was often only half the measured."}, "notes": ["The onsets share the error of HSE06's gap. In our tests on 80 compounds of Cu or Ag, HSE06 missed the measured gap by 0.35 eV on average, and was usually too narrow."], "caution": "Some of these results are doubtful; see the notes after them.", "values": {"refractive_index_at_long_wavelengths": 3.46, "electronic_permittivity": 12.0, "refractive_index_at_589_nm": 4.34, "refractive_index_at_589_nm_by_polarisation": {"at 44° from c": 4.23, "at 26° from a": 4.38, "along b": 4.4}, "birefringence_at_long_wavelengths": 0.052, "birefringence_at_589_nm": 0.174, "abbe_number": null, "onset_of_direct_absorption_at_1_per_μm_eV": 1.83, "onset_above_band_gap_eV": 0.54, "onset_of_direct_absorption_at_10_per_μm_eV": 2.23, "direct_absorption_at_589_nm_per_μm": 5.1, "efficiency_of_an_ideal_solar_cell_0.5_μm_thick_by_direct_absorption_percent": 18.1}, "structure": {"cell": {"a": 12.646, "b": 7.243, "c": 14.646, "beta": 107.51}, "sites": [["Cu", "4i", 0.0337, 0, 0.3557], ["Cu", "4i", 0.1562, 0, 0.9669], ["Cu", "4i", 0.2813, 0, 0.5732], ["Cu", "4i", 0.3809, 0, 0.2061], ["P", "4i", 0.1042, 0, 0.796], ["P", "4i", 0.2233, 0, 0.4074], ["P", "4i", 0.3462, 0, 0.0442], ["P", "4i", 0.472, 0, 0.6445], ["P", "8j", 0.0192, 0.2538, 0.5781], ["P", "8j", 0.0924, 0.2646, 0.0181], ["P", "8j", 0.1195, 0.3425, 0.1692], ["P", "8j", 0.2017, 0.2422, 0.6225], ["P", "8j", 0.2053, 0.2346, 0.7758]], "relaxed_in": "r²SCAN", "starting_structure": "a calculated one from the Materials Project"}, "ground_state": {"method": "r²SCAN", "program": "dft", "energy_above_hull_meV_per_atom": 0, "magnetic_order": "none"}, "notes_on_the_results": {"notes": ["Every transition is moved up by 0.49 eV, which makes the least direct gap 1.28 eV, as in HSE06. That is also its band gap.", "The transition across r²SCAN's least direct gap, at Γ, is forbidden or nearly so: its Kane energy 2|p|²/m is under 0.01 eV. The first transition at that point whose mean Kane energy is 1 eV or more lies 1.01 eV higher.", "Direct absorption that is under 1 per μm, but can still matter in a thick piece, begins at the least direct gap of 1.28 eV.", "Some polarisation reaches 1 per μm at 1.79 eV, and at 1.89 eV all of them do, a spread of 0.10 eV. The first polarisation lies at 16° from c and the last along b, 90° apart.", "Up to 8 eV, the mean ε₂, smoothed, has a peak of 15 at 3.5 eV.", "Light of 589 nm lies above the direct gap, so the index there is the real part of a complex one, which we haven't tested and which can change fast with the wavelength. The mean index rises by 0.4469 from 656 to 486 nm, for an Abbe number of 7.5, which doesn't count, since the crystal absorbs at or near those wavelengths.", "Sunlight (AM1.5G) offers 36.2 mA/cm² above the band gap of 1.28 eV, of which a film 500 nm thick on a mirror, with no reflection at its front, absorbs 20.2. With only the radiative loss of a perfect absorber with that gap, a film's efficiency would be 18.1%.", "The remaining notes are on the crystal's structure and ground state.", "At its size, the gap in r²SCAN is typically 20 to 40% too narrow, by our tests, and can be under half the real one."]}, "run_times": {"this_property": ["HSE06 single point with band energies (36 atoms, 30 k-points, bands at 1 k-point): 35 s on 32 vCPUs (AMD EPYC).", "r²SCAN single point with independent-particle optics, 2 runs (36 atoms, 64 k-points): 33 s (1 k-point for the optics, 49 empty bands) and 10 min (127 empty bands) on 16 vCPUs (AMD EPYC).", "Together these used 3.2 vCPU-hours."]}}